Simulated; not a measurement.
{"formula": "CsCuIrBr6", "space_group": "C2", "property": "effective masses", "method": {"name": "r²SCAN+rVV10 without spin–orbit coupling or phonons, as the bare bands' conductivity masses, averaged over each edge's carriers at 300 K", "program": "The DFT code and BoltzTraP2 26.3.1"}, "notes": ["A carrier's mass is the harmonic mean over directions.", "The distance to the next band is the least at one k-point, among the states within 0.1 eV of the edge.", "A density-of-states mass is that of one band with both spins which would hold as many carriers.", "Spin–orbit coupling on its heavy atoms can change the masses markedly.", "The moments are held in their order, which a real crystal may have lost at 300 K. Another order, even of nearly the same energy, can halve or double a heavy mass.", "Coordinates of k are in the reciprocal axes of the conventional cell.", "The remaining notes are on the crystal's structure and ground state.", "r²SCAN binds monovalent Cu in halides too weakly against divalent Cu and the metal, by 0.3 to 0.5 eV for each Cu atom in our tests against measurement. So it makes the real CuCl, CuBr and CuI unstable, and halides with less Cu too stable.", "Without a U, the gap in r²SCAN+rVV10 of a compound with moments on an open d shell can be several times too narrow.", "r²SCAN+rVV10 can choose the wrong magnetic order, or give one to a crystal that really has none."], "caution": "Some of these results are doubtful; see the notes after them.", "values": {"electron_mass_mₑ": 9.5, "electron_masses_by_direction_mₑ": {"at 2° from the normal to the bc plane": 6.1, "at 2° from c": 10, "along b": 18}, "electron_density_of_states_mass_mₑ": 5.4, "effective_density_of_conduction_states_at_300_K_per_cm3": 3.2e+20, "conduction_bottom_at": "near k = (0.38, 0, 0.41)", "distance_to_the_next_conduction_band_of_its_spin_eV": 1.85, "distance_to_the_conduction_bottom_of_the_other_spin_eV": 1.88, "hole_mass_mₑ": 8.7, "hole_masses_by_direction_mₑ": {"at 2° from a": 3.3, "along b": 42, "at 2° from the normal to the ab plane": 49}, "hole_density_of_states_mass_mₑ": 8.6, "effective_density_of_valence_states_at_300_K_per_cm3": 6.3e+20, "valence_top_at": "near k = (0.49, 0, 0.43)", "distance_to_the_next_valence_band_of_its_spin_eV": 0.09, "distance_to_the_valence_top_of_the_other_spin_eV": 0.12}, "structure": {"cell": {"a": 6.448, "b": 11.401, "c": 8.178, "beta": 90.3}, "sites": [["Cs", "2a", 0, 0, 0], ["Cu", "2b", 0, 0.6589, 0.5], ["Ir", "2b", 0, 0.3207, 0.5], ["Br", "4c", 0.1479, 0.4778, 0.3292], ["Br", "4c", 0.1828, 0.168, 0.3369], ["Br", "4c", 0.1933, 0.8105, 0.3124]], "relaxed_in": "r²SCAN+rVV10", "starting_structure": "a calculated one from the Alexandria database"}, "ground_state": {"method": "r²SCAN+rVV10", "program": "dft", "energy_above_hull_meV_per_atom": 75, "magnetic_order": "ferromagnetic", "kind_of_order_is_decided_in_this_method": false}, "notes_on_the_results": {"notes": ["HSE06 puts the valence top at zone-boundary point k = (0, 1, 0), so the holes' masses may differ from these.", "The gap of these bands, 0.30 eV, is well under HSE06's, 1.41, but HSE06 can overstate the gaps of such compounds, so either may be the nearer.", "The remaining notes are on the crystal's structure and ground state.", "The crystal's relaxation began in space group P312 with 9 atoms in the primitive cell, and didn't keep that symmetry.", "The magnetic order is undecided, since the lowest states are too close to rank with confidence."], "on_the_method": {"known_error": "We have no test on magnets or on bands as narrow as its electrons' and holes', whose masses depend strongly on the functional, and whose real carriers often hop as small polarons."}}, "run_times": {"this_property": ["r²SCAN+rVV10 single point with band energies, 6 runs (9 atoms, 144 k-points, spin-polarised): from 22 s (bands at 2 k-points) to 63 s (bands at 285 k-points) on 16 vCPUs (Intel Xeon), summing to 4.7 min.", "BoltzTraP2, band interpolation and Boltzmann transport (9 atoms, 8 bands, 380 irreducible k-points): 6 s on 4 vCPUs (AMD EPYC).", "Together these used 75 vCPU-minutes."]}}